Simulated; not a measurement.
{"formula": "Ag2SnSe2S", "space_group": "Cmc2_1", "property": "Bader charges", "method": {"name": "r²SCAN+rVV10, with Bader's analysis of the density", "program": "our DFT code", "known_error": "In our tests on over 100 crystals, our DFT code's and VASP's mean charges of an element differed by 0.01 e in the median, and by about 0.3 e at most, in perchlorates, where our DFT code's match a calculation with all the electrons."}, "notes": ["A Bader charge is not an oxidation state: in a salt it's usually smaller, and in an alloy it also counts how the atoms share the space.", "Our own script averages the atoms' charges, and gives any maximum of the density on a bond between two like atoms of a non-metal or metalloid to those atoms.", "The values leave out spin–orbit coupling.", "The remaining notes are on the crystal's structure and ground state.", "The ground state's two gaps alone don't show whether spin–orbit coupling has inverted the bands.", "r²SCAN+rVV10 puts Cu's and Ag's filled d levels too high, so such a compound's gap is typically 0.6 to 1.1 eV too narrow, and can close."], "values": {"mean_charges_e": {"Ag": 0.36, "Sn": 1.38, "Se": -0.62, "S": -0.85}, "mean_basin_volumes_Å3": {"Ag": 23.0, "Sn": 20.5, "Se": 31.1, "S": 27.4}}, "structure": {"cell": {"a": 12.503, "b": 7.321, "c": 6.826}, "sites": [["Ag", "8b", 0.1468, 0.1588, 0], ["Sn", "4a", 0, 0.3321, 0.4787], ["Se", "8b", 0.1698, 0.179, 0.3802], ["S", "4a", 0, 0.3509, 0.8475]], "relaxed_in": "r²SCAN+rVV10", "starting_structure": "a calculated one from the Alexandria database"}, "ground_state": {"method": "r²SCAN+rVV10", "program": "our DFT code", "energy_above_hull_meV_per_atom": 39, "magnetic_order": "none"}, "run_times": {"this_property": ["Our DFT code, r²SCAN+rVV10 single point with Bader charges (12 atoms, 120 k-points): 56 s on 4 vCPUs (Intel Xeon)."]}}